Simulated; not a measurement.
{"formula": "Ba2CaB2S6", "space_group": "C2/m", "property": "lattice thermal conductivity", "of": {"temperature_K": 600}, "method": {"name": "the phonons' Boltzmann equation with three-phonon, four-phonon and isotope scattering, and wave-like tunnelling between branches, on forces from r²SCAN", "program": "The DFT code, phono3py 4.13 and FourPhonon 1.3, with our own scripts for the force constants", "known_error": "In our tests near 300 K, some in PBEsol, crystals that were too anharmonic for this method or had imaginary modes came out at 0.3 to 4 times the measured value."}, "notes": ["The crystal is taken as perfectly ordered, and any mixing of its elements on one kind of site, as in a solid solution, would usually lower the conductivity, and greatly if their masses differ widely.", "An element's sites are numbered in the order in which the structure lists them.", "Wavevectors q are in the reciprocal axes of the conventional cell.", "The remaining notes are on the crystal's structure and ground state.", "The gap in r²SCAN is typically 20 to 30% too narrow, by our tests."], "caution": "Some of these results are doubtful; see the notes after them.", "structure": {"cell": {"a": 11.569, "b": 6.582, "c": 8.014, "beta": 119.38}, "sites": [["Ba", "4i", 0.2086, 0, 0.7064], ["Ca", "2a", 0, 0, 0], ["B", "4i", 0.4525, 0, 0.2498], ["S", "4i", 0.2747, 0, 0.1555], ["S", "8j", 0.0442, 0.2624, 0.2982]], "relaxed_in": "r²SCAN", "starting_structure": "a calculated one from the Open Quantum Materials Database"}, "values": {"conductivity_W_per_m_K": null}, "ground_state": {"method": "r²SCAN", "program": "dft", "energy_above_hull_meV_per_atom": 31, "magnetic_order": "none"}, "notes_on_the_results": {"notes": ["The conductivity isn't settled, since at 600 K the calculated widths of its phonons are on average 8.5% of their frequencies, and we trust this perturbation theory only up to 8%. Without four-phonon scattering, whose calculated rates are unsure once they are so high, the mean width would be 5.0%. The fitted force constants give no imaginary phonon.", "The solution itself came to 0.74 W/(m K), as a mean over directions. That and the figures below may be far off, and count as no values. In our tests, crystals that were too anharmonic mostly came out at 0.4 to 0.9 times their measured conductivities, but CuI at 4 times. The force constants were fitted to the forces in 128 randomly displaced supercells, with Born charges found by perturbation theory with r²SCAN.", "By direction, the solution came to 0.86 W/(m K) along a, 0.75 along b and 0.62 along c, and its principal values are 0.60, 0.75 and 0.88. The lowest lies 13° from the normal to a and b.", "The heat capacity is 1.62 MJ/(m³ K). In displacements as large as classical thermal motion's, the cubic forces are 26% of the harmonic ones. The strongest bonds set that figure, which says little of a loosely held atom. Over all the modes, most of which carry little heat, the phonons' widths are on average 8.5% of their frequencies, and would be 5.0% without four-phonon scattering. Four-phonon collisions make 21% of the scattering of those that carry the heat.", "Half of the heat is carried by phonons below 35 cm⁻¹, and nine tenths below 157, in a spectrum that reaches 885 and whose widest gap runs from 475 to 806. Half is carried by free paths of over 9.5 nm, in modes that hold 0.47% of the heat capacity. Half is carried by phonons that are faster than 2.3 km/s, and half by those that live longer than 3.5 ps. These medians follow whichever modes still carry the heat, so more scattering can raise them.", "By frequency, in steps of 25 cm⁻¹ from zero, the shares of the heat are 31, 39, 8, 5, 4, 3, 2, 2, 2 and 1%, with 5% above 250. By branch, counted from the lowest at each wavevector, the first 6 carry 25, 29, 19, 3, 2 and 2%, and the other 27 together 20%.", "These are the 8 modes with the largest shares of the heat on this mesh of 810 wavevectors, each with its number of equivalent wavevectors, its frequency, speed and lifetime, and their joint share: branch 2 at q = (0, 0, 1/9), ×2, 12 cm⁻¹, 2.9 km/s, 84 ps, 8.7%; branch 2 at q = (1/5, 0, −1/9), ×2, 17 cm⁻¹, 2.8 km/s, 25 ps, 2.7%; branch 3 at q = (0, 0, 1/9), ×2, 20 cm⁻¹, 3.8 km/s, 15 ps, 2.7%; branch 3 at q = (0, 1/9, 0), ×2, 31 cm⁻¹, 5.1 km/s, 6.3 ps, 2.3%; branch 3 at q = (1/5, 0, −1/9), ×2, 30 cm⁻¹, 5.1 km/s, 6.1 ps, 2.2%; branch 1 at q = (1/5, 1/9, −1/9), ×4, 18 cm⁻¹, 2.6 km/s, 13 ps, 2.1%; branch 3 at q = (1/5, 0, 0), ×2, 35 cm⁻¹, 5.2 km/s, 5.5 ps, 2.1%; branch 3 at q = (0, 1/9, 1/9), ×4, 34 cm⁻¹, 4.5 km/s, 4.1 ps, 1.9%. The modes nearest Γ also stand for the longer waves that the mesh misses, so their shares, and those of the lowest frequencies, depend on the mesh. The four-phonon rates are sampled at random, so the lifetime and share of a mode that is scattered mostly that way can be far off.", "It would be 23% higher without four-phonon scattering, 1% higher with one isotope of each element, and the same by relaxation times, which treat every collision as resisting the flow. Tunnelling between modes gives 31% of it, or 0.23 W/(m K), which is left out of the shares of the heat above. Our own correction for the longest sound waves, which phono3py's mesh samples poorly, gives 11% of the conductivity. In grains of 100 nm, whose walls scatter every phonon, it is 0.64 W/(m K), or 86% as much. That includes 0.23 W/(m K) of tunnelling, which was calculated again with the walls' scattering added to the modes' widths. Of the heat in those grains, tunnelling aside, half is carried below 39 cm⁻¹ and nine tenths below 188, and the lowest three branches carry 66%. With tunnelling, the conductivity within such a grain is 0.74 W/(m K) along a, 0.71 along b and 0.53 along c. Tunnelling isn't calculated again for the mean values without four-phonon scattering and with one isotope of each element, but is held at 0.23 W/(m K).", "By the fitted force constants, the lowest optical mode at Γ is 53 cm⁻¹, moving the atoms mostly along b, with 81% of its kinetic energy on Ba and 18% on S (17% on S2); and the lowest mode of the waves that double the cell, at q = (1/2, 1/2, 0), is 35 cm⁻¹, moving the atoms mostly along c, with 57% of its kinetic energy on Ba and 34% on S (27% on S2). Under 40 cm⁻¹ the fit can be off by tens of cm⁻¹, and can hide a weak instability. A mode can be low because its atoms are heavy, so these shares needn't show which atom is held most loosely.", "At 600 K its phonons are strongly damped. Heat then also shifts their frequencies, which is left out, and can change the value by a third or more.", "A separate calculation of its harmonic spectrum, by frozen waves, found no imaginary mode at its own wavevectors."]}, "run_times": {"this_property": ["Drawing of randomly displaced supercells: 2 s on 4 vCPUs (AMD EPYC).", "r²SCAN single point, 114 runs: from 6 s (44 atoms, 2×2×2 k-mesh) to 14 s (55 atoms, 2×2×2 k-mesh) on 16 vCPUs, summing to 18 min.", "r²SCAN single point, 18 runs (33 atoms): from 13 s (6 k-points) to 19 s (2×2×2 k-mesh) on 4 vCPUs (AMD EPYC), summing to 4.5 min.", "r²SCAN DFPT permittivity and Born charges with their ground state (11 atoms, 60 k-points, further k-points of its own for the field's response): 12 s on 16 vCPUs (AMD EPYC).", "phono3py and FourPhonon, phonon Boltzmann transport with three-phonon scattering and randomly sampled four-phonon processes, after a fit of force constants to given forces (11 atoms, 810 three-phonon q-points): 5.8 min on 16 vCPUs (AMD EPYC).", "Together these used 6.6 vCPU-hours."]}}